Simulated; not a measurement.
{"film": "Mo3Si", "face": "Mo₃Si(110)", "precursor": "Mo(PF3)6", "co_reactants": ["SiH4", "H2"], "about": "A calculated cycle of thermal atomic layer deposition (ALD), in growth on one face of the film itself, so it says nothing of nucleation on another material. Its values are calculated, and use a measurement only where they say so. The precursor and the process may never have been tried, and volatility wasn't calculated. * marks an adsorbed species, (g) a gas and (s) a solid. Formulas show which atoms are joined, and no multiple bonds.", "caveat": "In rev-vdW-DF2's tests of this slab with Cl, CO and an adatom, a finer k-mesh than the energies' moved an energy of adsorption by up to 0.008 eV (0.5%), a wider cell (where the site was the same) by 0.005 eV (0.3%), and more held layers by 0.05 eV (3.1%), where the percentages are of those energies' mean size.", "series": ["Thermal ALD on Mo₃Si(110) with SiH4 and then H2, in which the metal's precursor changes", "Thermal ALD on Mo₃Si(110) from Mo(PF3)6, in which the co-reactant changes", "Thermal ALD from Mo(PF3)6 and SiH4 and then H2, in which the film or its face changes"], "conditions": "Mo(PF3)6 at 10 Pa for 2 s, then SiH4 at 100 Pa for 10 s, then H2 at 100 Pa for 10 s, each followed by 5 s in vacuum.", "method": {"slab": "The slab was cut from the crystal at rev-vdW-DF2's lattice (a = 4.891 Å), and is 6.7 Å thick, with its lowest 44% of atoms held and Si outermost. In rev-vdW-DF2 it had the lowest surface energy of 15 endings of 5 low-index faces that aren't polar, each in its smallest cell, at chemical potentials midway between those of the film's equilibria with its two neighbouring solids.", "dft": "Plane-wave PAW DFT in our DFT code. Each adsorbed fragment and each step was calculated alone on a slab about 11 to 14 Å wide. Learned potentials proposed poses and paths, and rev-vdW-DF2 gave the structures and the adsorbates' harmonic vibrations. r²SCAN+rVV10, optB88-vdW and RPBE are single points on those. optB88-vdW is close kin to rev-vdW-DF2, so their agreement shows little. RPBE has no dispersion, and can leave a molecule unbound on those structures, which acts as a false barrier to its landing, so its kinetics means little for bulky precursors.", "network": "The steps were listed by rule: the loss of each ligand, the scissions of small fragments, chosen transfers of H and of ligands, and the ways to volatile products. A step outside that list may be faster. A metal complex or silane that any of our cycles doses is taken only in the pose in which it lands, even where a step makes it on the face. Some have a form that is lower by 0.2 to about 2 eV, so such a step can be far too slow.", "rates": "Harmonic transition-state theory, on the adsorbates' own modes less a saddle's lowest, with those under 50 cm⁻¹ raised to that, and ideal gases with their full entropy. There's no tunnelling, and equivalent paths count once. Diffusion and a molecule's landing in its adsorbed state are assumed to have no barrier. An atom joins or leaves a solid, with no barrier, as a bare adatom. On a flat face a lone one usually lies well above the solid, so the last ligand may leave more easily at a real step or island. A metal atom can also do so with one of the face's O, as at a kink, and in a further run with one halogen. Either can give etching, which may or may not be real. Where DFT's layers of a compound film's own elements, or of Al or Zn, gather into islands, atoms also pass straight between those and the solids, which can speed etching as well as growth, though a step's values are a lone adatom's. Other atoms first have to leave theirs.", "simulation": "Our own mean-field rate equations, with 15 sites a nm² and nothing fitted to measurements, ran from the clean face for up to 100 cycles. Residues can go on building up for thousands, so even a growth that isn't marked as still changing may later fall, or stop. By-products never return, one with a metal, Si or B but no C or H leaves no faster than its vapour pressure in that functional allows (where it isn't also a reactant, and the calculated solids and 100 Pa of O2 can make it up; RPBE's is often many powers of ten above the others', and can give false etching), and the face keeps its structure. In a cycle, residues stay on top and block the face, and a solid that their chemical potentials favour is only noted. The precursor was also run by itself, on the steps that all its cycles on this face share, and once more with its metal's carbides, nitrides, oxides and phosphides free to grow and one atomic layer of the film within reach. Any carbon of its own can also become graphite, with no barrier, in a third such run, and in no other. In those three its own O, and its N except on a nitride, are crowded as its other fragments are. No other solid has a surface of its own, so the model can miss the growth of an oxide that ends a real window. The cycles ended sooner only where they repeated exactly, or were very slow to integrate. Any others are marked as still changing if their deposit varied by over 5% plus 0.005 atoms a nm² in the last 30, unless they swing. A swing's mean can depend on the time steps. The metal and each calculated compound of the film's two elements can grow, with no barrier to nucleation or to mixing, though a bare metal atom reaches a compound only through its pure solid, and one atomic layer of the earlier film can react in each cycle, or in the whole of a reactant's run by itself. Many windows rest on that depth. Si or B that nothing takes up stays adsorbed, so its dose limits itself by assumption. Bare foreign adatoms that are under 1e-20 a site name no solid, unless the face also holds islands of them, or bare carbon chains.", "crowding": "A fragment's binding weakens as in DFT's layers of it, or of one with the same two or more atoms other than H, and steeply beyond the densest, which a small cell can make too sharp for a large ligand. Any other, and NH3, is raised by the layer's spreading pressure times its van der Waals footprint, and if it's volatile by at most its binding. Any attraction in DFT's layers is left out, unless single atoms gather into islands. A gas with a calculated vapour pressure counts as volatile above 1e-4 Pa, a sharp switch that can itself start or stop the growth. Only this cycle's own layers lend their curves, so another cycle on this face may crowd the same fragment differently. A molecule that may lie on top of the layer takes almost no room, so one that evaporates slowly can pile up past a layer. A metal complex's saddle is raised as its reactants are, and any other by the mean of its two sides. There are no hydrogen bonds between unlike species, so NH3 and H2O are hindered too much. In 5678 of our rev-vdW-DF2 calculations of a fragment or a saddle in a layer of another, made after this rule was chosen, the mean rise was 0.52 eV, and 0.80 eV by this rule, whose mean error was 0.50 eV (77% of the rises' mean size). 40% of those layers were of O, CO, Cl or F, and 75% on pure metals. A full layer can jam, since a step's products need their whole size in it, which can give a false lack of growth. Growth can be very sensitive to those sizes: making one residue 7% smaller cut one cycle's a hundredfold, and giving fragments that differ only in H their own sizes, in place of one, moved some onsets by over 200 K, in several functionals alike. The model also assumes that H crowds only H, that bare metal atoms crowd only each other, that a co-reactant's own O, N, halogen, Si, B, Al or Zn species crowd only each other (but for O beside a halide or oxide precursor), and that all the rest crowd each other. In DFT's layers those groups do crowd each other. The assumption stands in for a real layer's defects and for reactions on top of it, so the groups' amounts can add up to more than a real face holds. One further run has a single group."}, "checks_against_measurements": ["This model missed our pass mark against published processes (70% of each outcome right, and temperatures within 50 K, better than guessing their median and 75% in order). So did an earlier version, whose cases guided its changes. It ran at its own doses, on flat faces, and is fitted to no case, but wasn't built blind to any. Growth counted, self-limited or not, at any temperature that the paper tried, unless one foreign solid stayed favoured. The figures are rev-vdW-DF2's. Its new cases are too few for a pass. Of 6 processes that grew the metal, it grew it in 3, but all of those are just old cases with one more dose. In 6 that grew an oxide or a nitride, it grew no metal, but nothing else either. For 7 precursors, its temperatures of decomposition were a mean 219 K from the published ones (42% of the absolute temperature; +162 K with its sign), or 120 K (23%; +40 K) if their carbon can become graphite, against 85 K for guessing their median. Many of the published ones are only upper bounds, and one is disputed. On the old cases, which are no test of the changes, it grew the metal in 19 of the 24 that did (RPBE in 4, and rev-vdW-DF2 in 2 if every adsorbate crowds every other), and wrongly in 3 of the 11 that didn't. It was off by 78 K (16%; +58 K) in 18 lowest reported temperatures of growth, against 47 K for guessing, and by 267 K (50%; +255 K) in 8 of decomposition, or 126 K (24%; +37 K) with graphite, against 86 K. Temperatures outside 50 to 650 °C count as those ends, and without graphite 9 of the 15 precursors didn't decompose below 650 °C. Most of the processes that grew the metal burn the ligands of Ru, Rh or Ir, and none confirms the model's growth from a chloride, or of a silicide or an aluminide.", "Against the tabulated enthalpies of 26 whole reactions of 12 precursors (halides, carbonyls and RuO₄), for each molecule of precursor, the mean absolute error was 1.57 eV (47% of the mean size) in rev-vdW-DF2, 1.59 (47%) in r²SCAN+rVV10, 1.94 (57%) in optB88-vdW and 1.76 (52%) in RPBE. Every one was too far uphill in every method, so the methods' spread doesn't show this error. VASP repeated three of them in all but RPBE, and was a further 0.05 to 0.36 eV uphill (2% to 13% of the error). In rev-vdW-DF2, 93 differences between them of over 0.3 eV (5.1 on average) were 15% off, and 95% had the right sign. So rev-vdW-DF2 missed our pass mark (0.5 eV and 15%). For 3 that burn two precursors' ligands, the mean absolute error was 5.53 eV (8.9% of the mean size) in rev-vdW-DF2, 4.46 (7.1%) in r²SCAN+rVV10, 5.67 (9.1%) in optB88-vdW and 4.88 (7.8%) in RPBE. So rev-vdW-DF2 missed our pass mark (the same).", "Against 15 barriers of small molecules on Ru, Rh, Ir and NiAl, derived from measurements (three are those of functionals that match molecular beams, one of them RPBE), the mean absolute error was 0.41 eV (46% of the mean size) in rev-vdW-DF2, 0.50 (55%) in r²SCAN+rVV10, 0.35 (39%) in optB88-vdW and 0.16 (18%) in RPBE. On average rev-vdW-DF2 put the 7 from the gas 0.56 eV (77%) too low, the 5 splittings on the surface 0.29 eV (31%) too low and the 3 recombinations 0.28 eV (22%) too high. In rev-vdW-DF2, 29 differences between them of over 0.2 eV (0.87 on average) were 58% off, and 86% had the right sign. So rev-vdW-DF2 missed our pass mark (0.2 eV and 25%, with differences under 50% off and 85% right in sign). RPBE met it. Trends between faces are barely tested. No measured case had a halogen, a precursor or a large ligand, or was on Mo or a silicide.", "Against 9 binding energies of H, O and small molecules on Ru, Rh and Ir, derived from measurements, the mean absolute error was 0.33 eV (29% of the mean size) in rev-vdW-DF2, 0.49 (43%) in r²SCAN+rVV10, 0.33 (29%) in optB88-vdW and 0.29 (25%) in RPBE. In rev-vdW-DF2, all of them were too strong. RPBE's error is mostly that of NH₃ and two alkanes, which it binds too weakly or not at all. In rev-vdW-DF2, 7 differences between them of over 0.2 eV (0.61 on average) were 25% off, and 100% had the right sign. So rev-vdW-DF2 missed our pass mark (0.2 eV and 25%, with differences under 50% off and 85% right in sign). Trends between faces are barely tested. No measured case had a halogen, a precursor or a large ligand, or was on Mo or a compound."], "this_network": {"fragments": 34, "steps": {"with a saddle": 32, "with no saddle on their lowest proposed path": 3, "dropped, since a fragment of theirs falls apart by itself": 1}, "layers": 9}, "how_steps_are_given": "Each functional's list is the reaction energy and the barrier (electronic, in eV), and log10 of the rate constant per second at 200, 300 and 400 °C. All are for the bare face, and count from reactants that lie apart, so crowding changes them. A rate is the constant times each reactant's coverage, and a landing's is for one site at its dose's pressure. The bonds and the prefactor are rev-vdW-DF2's, and the prefactor goes with the electronic barrier at 300 °C. The lists of fastest steps rank only scissions, chosen transfers and desorption, and not additions or most other reverse steps, which may be faster.", "cycle": {"simulation": "rev-vdW-DF2's at 400 °C", "outcome": "no growth of Mo3Si", "route": "A closed route for one unit of film, which doesn't run at any useful rate. It's pieced together from the commonest steps in any of that simulation's cycles, with a preference for taking up a co-reactant and for ordinary by-products. On balance this route takes up no H2.", "net": {"reaction": "3 Mo(PF3)6(g) + SiH4(g) → Mo3Si(s) + 18 PF3(g) + 2 H2(g)", "electronic energy, and free energy at 200, 300 and 400 °C with each gas at 1 bar, in eV": {"rev-vdW-DF2": [7.72, -6.14, -8.74, -11.31], "r²SCAN+rVV10": [11.56, -2.3, -4.91, -7.47], "optB88-vdW": [8.28, -5.59, -8.19, -10.76], "RPBE": [4.29, -9.57, -12.17, -14.74]}, "agreement": "The functionals agree on the sign at 300 °C, where they differ by up to 7.26 eV, or 85% of its mean size.", "by_other_methods": {"about": "Enthalpy at 298 K, partly from measurement. The gases and the solid's free atoms are in each method, in Gaussians, with rev-vdW-DF2's vibrations. The atoms condense by their elements' measured enthalpies of sublimation (CRC Handbook, 2000), and a compound forms from its elements in rev-vdW-DF2. It has no spin–orbit coupling, whose lowering of a heavy atom would put deposition further downhill. No rate or simulation uses it. Against the tabulated enthalpies of 12 reductions of gaseous halides and oxides by H₂, the mean absolute error was 0.46 eV (20% of the mean size) in ωB97M-V, 0.55 (23%) in ωB97M(2) and 0.35 (15%) in CCSD(T). So ωB97M-V missed our pass mark (0.5 eV and 15%). On the 26 reactions by which the slabs' methods were checked, the mean absolute error was 0.72 eV (21% of the mean size) in ωB97M-V, 0.85 (25%) in ωB97M(2) and 0.32 (9.4%) in CCSD(T). On the 3 that burn ligands, the mean absolute error was 1.68 eV (2.7% of the mean size) in ωB97M-V, 1.68 (2.7%) in ωB97M(2) and 0.32 (2.1%) in CCSD(T) (on the 1 that gave a value). No scored case had Rh or Ir.", "enthalpy_at_25_°C_eV": {"ωB97M-V": 5.27, "ωB97M(2)": 7.6}}}, "doses": [{"dose": "Mo(PF3)6", "sum": "3 Mo(PF3)6(g) + Si* → Mo3Si(s) + 18 PF3(g)", "steps": [{"step": "Mo(PF3)6(g) → Mo(PF3)6*", "times": "3", "rev-vdW-DF2": [-0.48, 0.0, 3.2, 2.6, 2.2], "r²SCAN+rVV10": [-0.65, 0.0, 3.5, 3.5, 3.4], "optB88-vdW": [-0.7, 0.0, 3.5, 3.5, 3.4], "RPBE": [0.36, 0.36, -5.8, -4.8, -4.2]}, {"step": "Mo(PF3)6* → Mo(PF3)5* + PF3*", "times": "3", "rev-vdW-DF2": [-1.04, 1.34, -0.6, 1.9, 3.6], "r²SCAN+rVV10": [-1.19, 1.45, -1.7, 0.9, 2.8], "optB88-vdW": [-0.98, 1.25, 0.4, 2.7, 4.3], "RPBE": [0.46, 1.54, -2.7, 0.1, 2.1], "bonds_at_the_saddle": "Mo–P 3.81 Å", "log10_prefactor": 13.6}, {"step": "Mo(PF3)5* → Mo(PF3)4* + PF3*", "times": "3", "rev-vdW-DF2": [-1.78, 0.01, 12.2, 12.3, 12.3], "r²SCAN+rVV10": [-1.74, 0.0, 12.4, 12.4, 12.4], "optB88-vdW": [-1.62, 0.01, 12.2, 12.2, 12.2], "RPBE": [-1.93, 0.0, 12.4, 12.4, 12.4], "bonds_at_the_saddle": "Mo–F 2.74 Å", "log10_prefactor": 12.3}, {"step": "Mo(PF3)4* → Mo(PF3)3* + PF3*", "times": "3", "rev-vdW-DF2": [-1.24, 0.91, 5.1, 6.8, 8.0], "r²SCAN+rVV10": [-1.21, 1.13, 2.8, 4.8, 6.3], "optB88-vdW": [-1.15, 0.83, 5.9, 7.4, 8.5], "RPBE": [-1.11, 0.76, 6.7, 8.1, 9.1], "bonds_at_the_saddle": "Mo–P 3.40 Å", "log10_prefactor": 14.8}, {"step": "Mo(PF3)3* → Mo(PF3)2* + PF3*", "times": "3", "rev-vdW-DF2": [0.13, 1.26, 0.7, 3.0, 4.7], "r²SCAN+rVV10": [0.24, 1.48, -1.6, 1.1, 3.1], "optB88-vdW": [0.15, 1.21, 1.2, 3.5, 5.0], "RPBE": [-0.1, 1.14, 2.0, 4.1, 5.6], "bonds_at_the_saddle": "Mo–P 3.37 Å", "log10_prefactor": 14.1}, {"step": "Mo(PF3)2* → Mo(PF3)* + PF3*", "times": "3", "rev-vdW-DF2": [0.06, 1.13, 2.0, 4.1, 5.6], "r²SCAN+rVV10": [0.17, 1.36, -0.4, 2.1, 3.9], "optB88-vdW": [0.07, 1.08, 2.6, 4.6, 6.0], "RPBE": [-0.04, 1.08, 2.6, 4.6, 6.0], "bonds_at_the_saddle": "Mo–P 3.21 Å", "log10_prefactor": 14.1}, {"step": "Mo(PF3)* → Mo* + PF3*", "times": "3", "note": "Its lowest proposed path had no saddle. Any further barrier is the height of a pose on that path over the lowest one.", "rev-vdW-DF2": [-0.04, 1.15, 2.4, 4.6, 6.1], "r²SCAN+rVV10": [-0.06, 1.32, 0.6, 3.1, 4.9], "optB88-vdW": [-0.01, 1.11, 2.8, 5.0, 6.5], "RPBE": [0.08, 1.02, 3.8, 5.8, 7.2], "log10_prefactor": 14.7}, {"step": "PF3* → PF3(g)", "times": "18", "rev-vdW-DF2": [1.44, 1.44, 2.2, 4.6, 6.3], "r²SCAN+rVV10": [1.68, 1.68, -0.4, 2.5, 4.5], "optB88-vdW": [1.43, 1.43, 2.2, 4.7, 6.4], "RPBE": [0.87, 0.87, 8.2, 9.7, 10.6], "log10_prefactor": 17.3}, {"step": "Mo* → Mo(s)", "times": "3", "reaction_energy_eV": {"rev-vdW-DF2": -1.19, "r²SCAN+rVV10": -1.27, "optB88-vdW": -1.19, "RPBE": -1.09}}, {"step": "3 Mo(s) + Si* → Mo3Si(s)", "reaction_energy_eV": {"rev-vdW-DF2": -0.87, "r²SCAN+rVV10": -1.03, "optB88-vdW": -0.8, "RPBE": -0.95}}]}, {"dose": "SiH4", "sum": "SiH4(g) → 2 H2(g) + Si*", "steps": [{"step": "SiH4(g) → SiH4*", "rev-vdW-DF2": [-1.39, 0.0, 5.2, 5.1, 5.1], "r²SCAN+rVV10": [-1.52, 0.0, 5.2, 5.1, 5.1], "optB88-vdW": [-1.25, 0.0, 5.2, 5.1, 5.1], "RPBE": [-0.84, 0.0, 5.2, 5.1, 5.1]}, {"step": "SiH4* → SiH3* + H*", "rev-vdW-DF2": [0.13, 0.2, 11.7, 12.0, 12.2], "r²SCAN+rVV10": [0.06, 0.23, 11.3, 11.7, 12.0], "optB88-vdW": [0.25, 0.25, 10.9, 11.4, 11.7], "RPBE": [0.23, 0.23, 11.1, 11.5, 11.9], "bonds_at_the_saddle": "Si–H 2.41 Å", "log10_prefactor": 13.8}, {"step": "SiH3* → SiH2* + H*", "rev-vdW-DF2": [0.09, 0.1, 11.9, 12.1, 12.3], "r²SCAN+rVV10": [0.13, 0.13, 11.4, 11.7, 12.0], "optB88-vdW": [0.1, 0.1, 11.8, 12.0, 12.2], "RPBE": [0.14, 0.14, 11.3, 11.6, 11.9], "bonds_at_the_saddle": "Si–H 2.32 Å", "log10_prefactor": 13.0}, {"step": "SiH2* → SiH* + H*", "rev-vdW-DF2": [0.23, 0.23, 10.7, 11.2, 11.5], "r²SCAN+rVV10": [0.19, 0.19, 11.1, 11.5, 11.8], "optB88-vdW": [0.29, 0.29, 10.1, 10.6, 11.1], "RPBE": [0.28, 0.28, 10.1, 10.7, 11.1], "bonds_at_the_saddle": "Si–H 2.43 Å", "log10_prefactor": 13.2}, {"step": "SiH* → Si* + H*", "rev-vdW-DF2": [0.02, 0.29, 10.3, 10.8, 11.1], "r²SCAN+rVV10": [0.04, 0.39, 9.2, 9.9, 10.3], "optB88-vdW": [0.14, 0.35, 9.6, 10.2, 10.6], "RPBE": [0.16, 0.37, 9.5, 10.1, 10.5], "bonds_at_the_saddle": "Si–H 1.86 Å", "log10_prefactor": 13.3}, {"step": "2 H* → H2*", "times": "2", "rev-vdW-DF2": [-0.2, 0.04, 13.0, 13.1, 13.1], "r²SCAN+rVV10": [-0.16, 0.1, 13.0, 13.1, 13.1], "optB88-vdW": [-0.27, 0.0, 13.0, 13.1, 13.1], "RPBE": [-0.3, 0.0, 13.0, 13.1, 13.1], "bonds_at_the_saddle": "H–H 1.39 Å", "log10_prefactor": 13.4}, {"step": "H2* → H2(g)", "times": "2", "rev-vdW-DF2": [0.38, 0.38, 11.6, 12.2, 12.5], "r²SCAN+rVV10": [0.45, 0.45, 10.9, 11.5, 12.0], "optB88-vdW": [0.32, 0.32, 12.2, 12.6, 12.9], "RPBE": [0.16, 0.16, 13.0, 13.1, 13.1], "log10_prefactor": 15.5}]}]}, "competing_reactions": {"fastest_steps_of_each_reactant_and_ligand": {"Mo(PF3)6*": [{"step": "Mo(PF3)6* → Mo(PF3)6(g)", "rev-vdW-DF2": [0.48, 0.48, 13.0, 13.1, 13.1], "r²SCAN+rVV10": [0.65, 0.65, 11.5, 12.5, 13.1], "optB88-vdW": [0.7, 0.7, 11.0, 12.0, 12.8], "RPBE": [-0.36, 0.0, 13.0, 13.1, 13.1], "log10_prefactor": 17.3}, {"step": "Mo(PF3)6* → Mo(PF3)5* + PF3*", "values": "as above"}], "SiH4*": [{"step": "SiH4* → SiH3* + H*", "values": "as above"}, {"step": "SiH4* → SiH4(g)", "rev-vdW-DF2": [1.39, 1.39, 2.0, 4.5, 6.2], "r²SCAN+rVV10": [1.52, 1.52, 0.7, 3.4, 5.3], "optB88-vdW": [1.25, 1.25, 3.5, 5.7, 7.3], "RPBE": [0.84, 0.84, 8.0, 9.4, 10.4], "log10_prefactor": 16.8}], "H2*": [{"step": "H2* → H2(g)", "values": "as above"}, {"step": "H2* → 2 H*", "rev-vdW-DF2": [0.2, 0.24, 10.7, 11.1, 11.3], "r²SCAN+rVV10": [0.16, 0.26, 11.1, 11.4, 11.6], "optB88-vdW": [0.27, 0.27, 9.9, 10.4, 10.7], "RPBE": [0.3, 0.3, 9.7, 10.2, 10.6], "bonds_at_the_saddle": "H–H 1.39 Å", "log10_prefactor": 13.2}], "PF3*": [{"step": "PF3* → PF2* + F*", "rev-vdW-DF2": [-0.15, 0.84, 3.9, 5.4, 6.5], "r²SCAN+rVV10": [-0.01, 0.97, 2.5, 4.3, 5.5], "optB88-vdW": [-0.16, 0.86, 3.6, 5.2, 6.3], "RPBE": [-0.2, 0.91, 3.1, 4.8, 6.0], "bonds_at_the_saddle": "P–F 2.01 Å", "log10_prefactor": 12.8}, {"step": "PF3* → PF3(g)", "values": "as above"}]}, "the_precursor_alone": {"about": "One dose and purge of the precursor on the clean face at 400 °C, in rev-vdW-DF2's simulation.", "gases_given_off_less_taken_up_per_nm2": {}, "left_on_each_nm2": {}}, "by_thermodynamics": {"about": "Each reactant's most favourable overall reaction by itself or with the film, whatever its rate, among the calculated solids and this network's gases, by rev-vdW-DF2's free energy at 300 °C.", "Mo(PF3)6": {"reaction": "9/2 Mo3Si(s) + Mo(PF3)6(g) → 17/4 Mo3P(s) + 7/4 MoP(s) + 9/2 SiF4(g)", "electronic energy, and free energy at 200, 300 and 400 °C with each gas at 1 bar, in eV": {"rev-vdW-DF2": [-14.88, -17.57, -18.08, -18.58], "r²SCAN+rVV10": [-14.8, -17.5, -18.01, -18.51], "optB88-vdW": [-15.12, -17.81, -18.32, -18.82], "RPBE": [-14.39, -17.09, -17.6, -18.1]}, "agreement": "The functionals agree on the sign at 300 °C, where they differ by up to 0.72 eV, or 4% of its mean size."}, "SiH4": {"reaction": "5/4 Mo3Si(s) + SiH4(g) → 3/4 Mo5Si3(s) + 2 H2(g)", "electronic energy, and free energy at 200, 300 and 400 °C with each gas at 1 bar, in eV": {"rev-vdW-DF2": [-0.94, -1.47, -1.57, -1.67], "r²SCAN+rVV10": [-0.94, -1.47, -1.57, -1.67], "optB88-vdW": [-0.76, -1.29, -1.38, -1.49], "RPBE": [-0.76, -1.28, -1.38, -1.49]}, "agreement": "The functionals agree on the sign at 300 °C, where they differ by up to 0.19 eV, or 13% of its mean size."}, "H2": "none"}, "decomposition_in_the_gas": {"method": "Single points in Gaussian bases in our DFT code, on PBE0-D3(BJ) structures, for the single steps that a search with the learned potential OrbMol-v2 found likeliest. Saddles have transition-state theory's rates, and bonds that break without one a ceiling, from rejoining at every collision. The rates are for 10 Pa of the vapour in 100 Pa of N2, and are forward ones alone, so less is lost where the products rejoin. Surfaces, chains and routes of several steps aren't counted, and can be far faster. Against 5 measured rates of silanes' and aluminium alkyls' eliminations at high pressure, the rates were off by a mean factor of 18.1 in ωB97M-V, 19.8 in PBE0-D3(BJ) and 86.0 in r²SCAN-D4. As free-energy barriers, in ωB97M-V, 8 differences between them of over 0.2 eV (0.68 on average) were 29% off, and 100% had the right sign. So ωB97M-V missed our pass mark (tenfold, with differences under 50% off and 85% right in sign). No transition metal's rate was checked, nor the slowing at low pressure. These rates aren't in the simulation.", "Mo(PF3)6": {"fastest_at_400_°C": "Mo(PF3)6 → Mo(PF3)5 + PF3", "log10 of a ceiling on the calculated channels' forward rate per second at 200, 300 and 400 °C": {"ωB97M-V": [0.9, 4.5, 6.5], "PBE0-D3(BJ)": [0.1, 3.7, 6.2], "r²SCAN-D4": [0.7, 4.3, 6.5], "ωB97M(2)": [-0.1, 3.6, 6.1]}}, "SiH4": {"fastest_at_400_°C": "SiH4 → SiH2 + H2", "doubts": ["This molecule is one of the check's. At 837 °C and high pressure, ωB97M-V's rate for single molecules is 7.4 times too slow."], "log10 of the calculated channels' forward rate per second at 200, 300 and 400 °C": {"ωB97M-V": [-13.9, -9.4, -6.3], "PBE0-D3(BJ)": [-14.8, -10.2, -6.9], "r²SCAN-D4": [-15.2, -10.5, -7.2], "ωB97M(2)": [-14.9, -10.2, -7.0], "CCSD(T)": [-14.4, -9.8, -6.7]}}, "H2": {"fastest_at_400_°C": "H2 → 2 H", "log10 of a ceiling on the calculated channels' forward rate per second at 200, 300 and 400 °C": {"ωB97M-V": [-39.8, -31.6, -25.8], "PBE0-D3(BJ)": [-38.0, -30.1, -24.5], "r²SCAN-D4": [-39.4, -31.3, -25.6], "ωB97M(2)": [-39.8, -31.6, -25.8], "CCSD(T)": [-40.2, -31.9, -26.1]}}}}, "simulated_growth": {"about": "Simulated every 25 °C. Growth is the metal's atoms a nm² in the last cycle, and counts from 0.15. It's unlimited, as in chemical vapour deposition, if it's over 30 or if a dose of the precursor by itself still deposits over a quarter as much after 200 to 1,900 s of it, on the shared steps, which lack any traps or routes that this cycle's add. That deposit may then still be changing, by tenfold or more. What one reactant deposits otherwise is named at about that share, and etching is a net loss of the metal. Such rates assume an endless supply of gas. Self-limited growth needn't be saturated, since the cycle may clear the residues that stop a reactant by itself. A window is where growth is self-limited, the metal's share of the deposit is within 9 at.% of the film's, the precursor doesn't go on depositing with its residues, and no foreign solid is named. One is named only if it's favoured at the end of every dose (in unlimited growth, of the precursor's), among the elements and the incomplete set of compounds, nearly all binary, that were calculated. The face also has to hold over one atom a nm² of each of its foreign elements, even if only in whole ligands, so a solid may be favoured within a window too. Of several, the one that gains most for each of its atoms is named, though another may be more stable. All four functionals put every checked deposition from a halide, a carbonyl or RuO4 too far uphill, by about half of its enthalpy's mean size, so a lack of growth, or etching, may be false even where they agree.", "rev-vdW-DF2": {"outcomes": {"50 to 650 °C": "no growth of Mo3Si"}, "°C": [100, 150, 200, 250, 300, 350, 400], "Mo in a cycle": [0, 0, 0, 0, 0, 0, 0], "Si in a cycle": [0, 0, 0, 0, 0, 0, 0], "Mo from the precursor alone": [0, 0, 0, 0, 0, 0, 0], "at_400_°C_where_the_cycles_give_no_growth": {"left_on_each_nm2": {"Si*": 18}, "most_limiting_step": "Mo(PF3)6* → Mo(PF3)5* + PF3*, in the dose and purge of Mo(PF3)6. Its barrier on the bare face is 1.34 eV. Made ten times faster both ways, it raises the growth a few cycles later from 1.2e-06 to 1.2e-05, the most of 24 tried that pile up no residue. Over the last 20 of 200 more cycles the mean growth is 1.2e-05 with that haste, and 1.2e-06 without."}}, "r²SCAN+rVV10": {"outcomes": {"50 to 650 °C": "no growth of Mo3Si"}, "°C": [100, 150, 200, 250, 300, 350, 400], "Mo in a cycle": [0, 0, 0, 0, 0, 0, 0], "Si in a cycle": [0, 0, 0, 0, 0, 0, 0], "Mo from the precursor alone": [0, 0, 0, 0, 0, 0, 0], "at_400_°C_where_the_cycles_give_no_growth": {"left_on_each_nm2": {"Si*": 18}, "most_limiting_step": "Mo(PF3)6* → Mo(PF3)5* + PF3*, in the dose and purge of Mo(PF3)6. Its barrier on the bare face is 1.45 eV. Made ten times faster both ways, it raises the growth a few cycles later from 3.1e-06 to 3.1e-05, the most of 22 tried that pile up no residue. Over the last 20 of 200 more cycles the mean growth is 3.1e-05 with that haste, and 3.1e-06 without."}}, "optB88-vdW": {"outcomes": {"50 to 650 °C": "no growth of Mo3Si"}, "°C": [100, 150, 200, 250, 300, 350, 400], "Mo in a cycle": [0, 0, 0, 0, 0, 0, 0], "Si in a cycle": [0, 0, 0, 0, 0, 0, 0], "Mo from the precursor alone": [0, 0, 0, 0, 0, 0, 0], "at_400_°C_where_the_cycles_give_no_growth": {"left_on_each_nm2": {"Si*": 18, "P*": 0.066}, "most_limiting_step": "Mo(PF3)6* → Mo(PF3)5* + PF3*, in the dose and purge of Mo(PF3)6. Its barrier on the bare face is 1.25 eV. Made ten times faster both ways, it raises the growth a few cycles later from 0.00023 to 0.0022, the most of 20 tried that pile up no residue. Over the last 20 of 200 more cycles the mean growth is 0.0014 with that haste, and 0.00022 without."}}, "RPBE": {"outcomes": {"50 to 650 °C": "no growth of Mo3Si"}, "°C": [100, 150, 200, 250, 300, 350, 400], "Mo in a cycle": [0, 0, 0, 0, 0, 0, 0], "Si in a cycle": [0, 0, 0, 0, 0, 0, 0], "Mo from the precursor alone": [0, 0, 0, 0, 0, 0, 0], "at_400_°C_where_the_cycles_give_no_growth": {"left_on_each_nm2": {"Si*": 16}}}, "rev-vdW-DF2, if every adsorbate crowds every other": {"50 to 650 °C": "no growth of Mo3Si"}}, "one_simulated_cycle": {"about": "Cycle 100 of rev-vdW-DF2's simulation at 400 °C, on each nm². Only the largest amounts are given.", "doses": [{"dose": "Mo(PF3)6", "gases_given_off_less_taken_up": {}, "left_after_its_purge": {"Si*": 18}, "change_in_solids": {}}, {"dose": "SiH4", "gases_given_off_less_taken_up": {}, "left_after_its_purge": {"Si*": 18}, "change_in_solids": {}}, {"dose": "H2", "gases_given_off_less_taken_up": {}, "left_after_its_purge": {"Si*": 18}, "change_in_solids": {}}]}, "simulated_window_up_to_400_°C": {"rev-vdW-DF2": "none", "r²SCAN+rVV10": "none", "optB88-vdW": "none", "RPBE": "none", "agreement": "No functional has one.", "rev-vdW-DF2, if every adsorbate crowds every other": "none"}}